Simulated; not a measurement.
{"formula": "ScZrNi10", "space_group": "Pmmm", "property": "electric field gradients and quadrupole couplings", "method": {"name": "r²SCAN", "program": "our DFT code", "known_error": "In our tests on 74 crystals, none a known magnet or with a U, 83 quadrupole couplings lay typically 10% from the measured ones, but small ones can be far off, and in four salts with nearly degenerate d orbitals Fe's Mössbauer splittings were mostly 1.6 to 3 times too large."}, "notes": ["The gradients are for atoms at rest. Vzz is the tensor's principal value of largest size. A coupling is the size of eQVzz/h, for the isotope's tabulated quadrupole moment Q (Stone, IAEA, INDC(NDS)-0833, 2021). A site's number counts its element's sites in the structure's order.", "The gradients are those of the magnetic state, whose order, uneven filling of the orbitals or slight distortion can give a site a gradient or an asymmetry that the structure's symmetry forbids. Where it makes a site's atoms differ, the largest is given. An NQR line leaves out the hyperfine field of that order, which would split it."], "caution": "Some of these results are doubtful; see the notes after them.", "values": {"sites": {"Sc": {"Vzz_1e21_V_per_m2": 4.1, "asymmetry": 0.04, "Vzz_axis": "along a", "isotope": "45Sc", "quadrupole_coupling_size_MHz": 21.8, "highest_NQR_line_MHz": 4.67}, "Zr": {"Vzz_1e21_V_per_m2": 9.53, "asymmetry": 0.04, "isotope": "91Zr", "quadrupole_coupling_size_MHz": 40.6, "highest_NQR_line_MHz": 12.2}, "Ni1": {"Vzz_1e21_V_per_m2": -1.66, "asymmetry": 0.78, "isotope": "61Ni", "quadrupole_coupling_size_MHz": 6.51, "highest_NQR_line_MHz": 3.57}, "Ni2": {"Vzz_1e21_V_per_m2": -1.41, "asymmetry": 0.64, "isotope": "61Ni", "quadrupole_coupling_size_MHz": 5.51, "highest_NQR_line_MHz": 2.94}, "Ni3": {"Vzz_1e21_V_per_m2": 0.58, "asymmetry": 0.95, "isotope": "61Ni", "quadrupole_coupling_size_MHz": 2.27, "highest_NQR_line_MHz": 1.3}, "Ni4": {"Vzz_1e21_V_per_m2": 0.67, "asymmetry": 0.79, "isotope": "61Ni", "quadrupole_coupling_size_MHz": 2.63, "highest_NQR_line_MHz": 1.45}, "Ni5": {"Vzz_1e21_V_per_m2": -1.55, "asymmetry": 0.75, "isotope": "61Ni", "quadrupole_coupling_size_MHz": 6.07, "highest_NQR_line_MHz": 3.31}}}, "structure": {"cell": {"a": 3.915, "b": 4.702, "c": 8.141}, "sites": [["Sc", "1a", 0, 0, 0], ["Zr", "1g", 0, 0.5, 0.5], ["Ni", "1d", 0.5, 0, 0.5], ["Ni", "1f", 0.5, 0.5, 0], ["Ni", "2q", 0, 0, 0.3333], ["Ni", "2r", 0, 0.5, 0.1666], ["Ni", "4v", 0.5, 0.2515, 0.2515]], "relaxed_in": "r²SCAN", "starting_structure": "a calculated one from the Alexandria database"}, "ground_state": {"method": "r²SCAN", "program": "our DFT code", "energy_above_hull_meV_per_atom": 22, "magnetic_order": "ferromagnetic"}, "notes_on_the_results": {"notes": ["The gradient at Ni1, Ni2, Ni3, Ni4 and Ni5 is less sure than the known error says. In our repeats of gradients over 0.3 × 10²¹ V/m² that passed our other checks, our DFT code's and VASP's sizes differed by over a quarter at 17 of 48 sites of Ni and 12 of 44 of Ir, against 4% of all others.", "At Zr, Ni1, Ni2, Ni3, Ni4 and Ni5, a coarser mesh of k-points may change the gradient by up to a quarter, or by 0.04 × 10²¹ V/m² where it is small.", "Where the asymmetry is near 1, Vzz's sign and axis say little.", "The remaining notes are on the crystal's structure and ground state.", "DFT often gives a metal weak moments that the real one lacks, so this one's may not be real."]}, "run_times": {"this_property": ["Our DFT code, r²SCAN single point with electric field gradients, 2 runs (12 atoms, spin-polarised): 62 s (600 k-points) and 1.7 min (1,200 k-points) on 16 vCPUs (AMD EPYC)."]}}